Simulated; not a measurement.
{"material": "amorphous In₇₆Ga₁₈Zn₆ oxide", "family": "amorphous oxide semiconductors", "design": {"base": "In", "second": "Zn", "second_percent": 6, "third": "Ga", "third_percent": 18, "fourth": null, "fourth_percent": 0}, "nominal_atomic_percent": {"Ga": 7.29, "In": 30.77, "O": 59.51, "Zn": 2.43}, "method": "One cell of this glass, which learned potentials quenched from the melt and DFT then relaxed. One cell's values scatter about the glass's. Springs kept the hot anions from pairing. So fast a quench leaves more disorder than a real glass has, and the composition may really crystallise or unmix. VASP then calculated the cells in r²SCAN+rVV10 at one k-point, without spin. A cell counts as relaxed if no force is over 0.15 eV/Å. A learned potential proposes how the ions follow a strain or a field, and directions in which it slides are pinned. That can leave one cell's modulus a fifth too high. The moduli are Voigt's averages, an upper bound. Neighbours are counted within 1.32 times the cation's usual distance to its three nearest anions, and their means are over the cations. The mean bond length averages each kind of bond's median. The formation energy is from the elements' crystals and molecules, whose runs had their own cutoff and k-meshes, with no correction. The electrons' responses are plain r²SCAN's. ε∞ is from our DFT code, by perturbation theory on a 3×3×3 mesh, with the cells as VASP had relaxed them. The ions' part of κ is VASP's, with Born charges from a finite field at one k-point. The spectrum is VASP's, of independent electrons on a 3×3×3 mesh, with the empty bands raised by HSE06's shift. Tauc's line is fitted where α is 30,000 to 200,000 per cm, and no gap is given where it ends well below the cells' lowest transitions. The index is at 633 nm, from our DFT code's ε∞, with that spectrum's dispersion.", "check_against_measurements": {"summary": "Against measurements on dense films and bulk glasses of oxides and oxynitrides, this method's mean error, and its root-mean-square error in a change, were: density 1% low and 5% (45 cases); Young's modulus 18% low and 21% (29 cases); index 1% high and 3% (34 cases); dielectric constant κ 3% low and 37% (76 cases); Tauc gap 13% low and 23% (31 cases, and 1 with no value). Over amorphous materials of all sorts, they were 1% high and 2% for 50 bond lengths, and 1% high and 13% for 53 coordination numbers. No formation energy or thermal conductivity was compared. Those cases had ε∞ from VASP's finite field at one k-point, so the index and κ with our DFT code's ε∞ haven't been compared with measurements.", "properties": {"density": {"bar": "met", "least_change_taken_as_resolved": "12%"}, "Young's modulus": {"bar": "missed, with an error in a change of 21% (23% among films), against a bar of 11% and 64% for predicting no change", "least_change_taken_as_resolved": "26%"}, "refractive index": {"bar": "missed, with an error in a change of 4.1% among films, against a bar of 3.5% and 19% for predicting no change", "least_change_taken_as_resolved": "7%"}, "dielectric constant κ": {"bar": "missed, with an error in a change of 37% (45% among films), against a bar of 15% and 90% for predicting no change", "least_change_taken_as_resolved": "57%"}, "mean bond length": {"bar": "missed, with an error in a change of 2.7% among films, against a bar of 2% and 22% for predicting no change", "least_change_taken_as_resolved": "4%"}, "mean coordination number": {"bar": "missed, with an error in a change of 13% (15% among films), against a bar of 10% and 69% for predicting no change", "least_change_taken_as_resolved": "17%"}}}, "atoms_in_the_cell": {"Ga": 7, "In": 31, "O": 60, "Zn": 3}, "density_g_per_cm3": 6.592, "youngs_modulus_gpa": 107.371, "mean_coordination": 5.341, "mean_bond_length_angstrom": 2.108, "formation_energy_ev_per_atom": -1.809, "static_dielectric_constant": 15.977, "refractive_index": 2.17, "bulk_modulus_gpa": 109.655, "shear_modulus_gpa": 40.16, "electronic_dielectric_constant": 4.403, "hse06_gap_between_levels_at_gamma_ev": 2.01, "failures": [], "structure_from_the_learned_potential": {"cubic_cell_side_angstrom": 10.963, "positions_angstrom": {"Ga": [[6.681, 9.24, 5.445], [0.958, 5.177, 4.104], [6.443, 4.465, 9.621], [8.619, 9.361, 3.177], [5.779, 10.196, 1.904], [8.721, 2.656, 10.879], [3.885, 10.534, 4.333]], "In": [[2.256, 2.137, 3.863], [7.55, 3.664, 6.397], [8.438, 4.401, 2.916], [9.609, 8.893, 7.858], [5.126, 4.099, 4.121], [5.512, 2.649, 1.196], [1.691, 0.259, 6.562], [8.75, 10.049, 10.952], [0.522, 9.689, 4.223], [1.635, 9.432, 9.562], [4.733, 2.303, 6.931], [9.809, 4.867, 8.309], [3.29, 3.536, 10.003], [10.198, 2.176, 5.682], [4.976, 10.92, 9.829], [6.114, 7.177, 2.736], [8.683, 6.742, 0.055], [0.953, 7.298, 6.923], [4.065, 9.267, 7.098], [3.233, 8.64, 1.77], [0.536, 4.07, 1.037], [3.943, 6.426, 5.839], [2.295, 1.106, 0.985], [10.948, 7.244, 2.125], [8.907, 6.63, 5.031], [1.871, 3.86, 6.904], [7.629, 0.455, 8.082], [0.046, 1.432, 9.435], [4.107, 6.995, 10.113], [6.609, 7.862, 8.338], [7.236, 1.453, 4.019]], "O": [[9.672, 6.901, 6.947], [1.063, 3.543, 4.97], [9.477, 1.05, 0.455], [3.007, 7.412, 7.486], [9.743, 8.403, 0.859], [2.403, 8.049, 10.829], [9.949, 8.155, 3.906], [8.298, 1.611, 6.499], [4.686, 6.113, 3.88], [0.619, 0.798, 4.82], [3.333, 1.355, 5.503], [4.415, 10.019, 0.664], [1.599, 5.381, 2.376], [9.65, 2.984, 9.313], [7.36, 9.272, 1.711], [7.703, 6.15, 1.819], [10.724, 5.954, 0.345], [1.753, 6.284, 5.3], [8.194, 5.329, 9.539], [8.285, 8.229, 9.527], [7.635, 9.403, 7.109], [9.584, 4.117, 6.406], [3.144, 2.833, 8.136], [1.398, 2.785, 10.595], [3.745, 3.412, 2.611], [10.175, 5.568, 3.579], [4.813, 9.161, 3.177], [9.104, 2.415, 3.814], [6.216, 3.652, 7.942], [1.082, 0.045, 10.678], [2.92, 0.314, 2.879], [3.842, 4.32, 5.933], [6.617, 3.434, 2.776], [5.508, 0.687, 7.973], [4.039, 1.658, 10.891], [4.896, 8.871, 9.076], [2.758, 10.517, 8.225], [0.357, 7.968, 8.91], [7.48, 5.09, 4.808], [4.968, 4.352, 10.956], [0.238, 9.345, 6.457], [0.621, 1.922, 7.392], [6.978, 2.897, 10.62], [2.628, 5.434, 10.599], [9.48, 3.632, 1.286], [5.212, 10.354, 5.621], [7.699, 10.458, 4.396], [5.694, 6.176, 9.136], [6.02, 2.593, 5.288], [7.384, 7.95, 4.243], [0.889, 5.301, 8.113], [1.509, 8.456, 2.796], [5.58, 7.786, 6.413], [9.65, 10.752, 8.886], [2.607, 9.614, 5.327], [10.053, 10.5, 2.828], [5.99, 0.945, 2.394], [7.068, 10.922, 10.069], [4.508, 6.964, 1.299], [0.949, 2.257, 2.212]], "Zn": [[1.104, 6.447, 9.97], [10.112, 1.38, 2.347], [3.502, 5.262, 1.684]]}}, "structure_relaxed_by_dft": {"cubic_cell_side_angstrom": 10.944, "positions_angstrom": {"Ga": [[6.678, 9.198, 5.43], [0.985, 5.173, 4.09], [6.417, 4.457, 9.605], [8.613, 9.312, 3.141], [5.748, 10.178, 1.903], [8.705, 2.667, 10.853], [3.879, 10.501, 4.327]], "In": [[2.261, 2.141, 3.857], [7.534, 3.65, 6.389], [8.422, 4.384, 2.914], [9.584, 8.886, 7.844], [5.124, 4.11, 4.119], [5.507, 2.637, 1.209], [1.68, 0.25, 6.563], [8.737, 10.035, 10.942], [0.513, 9.681, 4.212], [1.599, 9.425, 9.555], [4.723, 2.264, 6.912], [9.792, 4.892, 8.285], [3.3, 3.528, 9.978], [10.189, 2.182, 5.663], [4.964, 10.899, 9.825], [6.101, 7.174, 2.701], [8.667, 6.729, 0.062], [0.966, 7.3, 6.916], [4.085, 9.279, 7.109], [3.217, 8.601, 1.758], [0.544, 4.067, 1.028], [3.93, 6.443, 5.814], [2.305, 1.105, 0.987], [10.938, 7.216, 2.129], [8.9, 6.603, 5.024], [1.879, 3.847, 6.901], [7.613, 0.458, 8.078], [0.055, 1.448, 9.417], [4.072, 6.993, 10.04], [6.618, 7.816, 8.327], [7.229, 1.419, 4.055]], "O": [[9.638, 6.883, 6.95], [1.07, 3.542, 4.967], [9.455, 1.054, 0.447], [3.013, 7.412, 7.508], [9.7, 8.39, 0.916], [2.373, 8.033, 10.804], [9.946, 8.132, 3.916], [8.286, 1.597, 6.479], [4.663, 6.118, 3.846], [0.619, 0.798, 4.808], [3.316, 1.344, 5.506], [4.358, 10.026, 0.676], [1.618, 5.389, 2.353], [9.655, 3.015, 9.299], [7.314, 9.224, 1.695], [7.687, 6.124, 1.812], [10.696, 5.943, 0.331], [1.762, 6.318, 5.273], [8.159, 5.342, 9.501], [8.273, 8.226, 9.531], [7.618, 9.377, 7.106], [9.57, 4.115, 6.387], [3.145, 2.804, 8.122], [1.41, 2.782, 10.571], [3.737, 3.392, 2.618], [10.168, 5.545, 3.562], [4.789, 9.126, 3.175], [9.081, 2.412, 3.811], [6.206, 3.588, 7.94], [1.066, 0.056, 10.676], [2.901, 0.308, 2.885], [3.833, 4.334, 5.923], [6.598, 3.442, 2.769], [5.483, 0.634, 7.947], [4.047, 1.662, 10.873], [4.918, 8.847, 9.079], [2.752, 10.509, 8.239], [0.329, 7.959, 8.896], [7.453, 5.076, 4.81], [4.955, 4.359, 0.031], [0.234, 9.34, 6.451], [0.624, 1.928, 7.376], [6.955, 2.886, 10.598], [2.628, 5.424, 10.545], [9.47, 3.635, 1.284], [5.226, 10.35, 5.597], [7.71, 10.411, 4.385], [5.651, 6.137, 9.068], [6.001, 2.584, 5.279], [7.372, 7.905, 4.225], [0.897, 5.308, 8.076], [1.502, 8.452, 2.792], [5.57, 7.77, 6.399], [9.638, 10.744, 8.876], [2.612, 9.577, 5.345], [10.035, 10.483, 2.805], [5.981, 0.939, 2.416], [7.053, 10.918, 10.068], [4.52, 6.97, 1.245], [0.95, 2.264, 2.208]], "Zn": [[1.096, 6.443, 9.947], [10.096, 1.384, 2.336], [3.531, 5.254, 1.649]]}}, "run_times": ["r²SCAN response to a field in our DFT code, 4 runs (99 to 101 atoms): 28 to 34 s each on one H100."]}